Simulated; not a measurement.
{"formula": "ScCo2Sn", "space_group": "P6_3/mmc", "property": "Mössbauer parameters", "of": {"nucleus": "119Sn"}, "method": {"name": "r²SCAN", "program": "dft", "known_error": "In our tests its isomer shifts missed 27 measured ones by 0.12 mm/s on average, and its splittings were typically a quarter off, and too large for tin(II)."}, "notes": ["The parameters are for atoms at rest. Velocities are for the γ ray of 23.87 keV. The splitting has the sign of eQVzz, for the excited level's tabulated quadrupole moment Q of −132 mb (Stone, IAEA, INDC(NDS)-0833, 2021).", "The hyperfine field rests on the calculated magnetic order, leaves out its orbital and dipolar parts, and isn't given as a value. At Sb in Pd₂MnSb it was 15% too large (Phys. Rev. C 13, OSTI 7362589).", "The isomer shift is against CaSnO₃ or SnO₂, from the density at the nucleus by a straight line that is fitted to the measured shifts of 27 sites. How well it ranks similar crystals hasn't been tested.", "Spin–orbit coupling is left out, which can move the gradients at and beside Sn. In our tests it moved some heavy elements' by next to nothing, and Bi's in Bi₂Se₃ by over half.", "The gradients are those of the magnetic state, whose order, uneven filling of the orbitals or slight distortion can give a site a gradient or an asymmetry that the structure's symmetry forbids.", "The remaining notes are on the crystal's structure and ground state.", "r²SCAN puts the magnetic metals Cr, Fe and Co too low in energy beside many of their compounds, so one that has been made can seem unstable, most of all where that element is among its competing phases.", "r²SCAN can give a metal moments that are too large, or that the real one lacks, and can choose the wrong order."], "caution": "The crystal's structure or ground state is in some doubt; see the notes after the results.", "structure": {"cell": {"a": 4.393, "c": 7.506}, "sites": [["Sc", "2a", 0, 0, 0], ["Co", "4f", "1/3", "2/3", 0.6003], ["Sn", "2c", "1/3", "2/3", 0.25]], "relaxed_in": "r²SCAN", "starting_structure": "a calculated one from the Open Quantum Materials Database"}, "values": {"sites": {"Sn": {"isomer_shift_mm_per_s": 1.32, "quadrupole_splitting_mm_per_s": 0.54, "Vzz_1e21_V_per_m2": -6.28, "asymmetry": 0.53, "Vzz_axis": "along c (towards a neighbouring Co)", "contact_hyperfine_field_T": null}}}, "ground_state": {"method": "r²SCAN", "program": "dft", "energy_above_hull_meV_per_atom": 58, "magnetic_order": "antiferromagnetic"}, "notes_on_the_results": {"notes": ["At Sn the calculation gives a contact hyperfine field of size 7.5 T.", "By Löwdin's projections, Sn's valence shell holds 1.39 s and 3.38 p electrons, of which the p orbital along the axis of Vzz holds 1.13 electrons, and the two across it 1.12 each on average. These counts move charge from anions to cations, so they compare only between sites with like neighbours, and to about 0.03 electron. In our tests an imbalance of under 0.2 electron followed the gradient poorly. In a few test crystals an s electron was worth about +3.6 mm/s of shift, and a p electron −0.4.", "The remaining notes are on the crystal's structure and ground state.", "The crystal lies 58 meV per atom above another structure of this formula, a measured one (COD 1524743) in space group Fm-3m.", "In its magnetic order, a distortion strains the crystal by up to 0.7% and shifts atoms by up to 0.03 Å, which is averaged out in the structure that is given."]}, "run_times": {"this_property": ["r²SCAN single point with electric field gradients, 2 runs (16 atoms, spin-polarised): 53 s (350 k-points) and 72 s (720 k-points) on 16 vCPUs (Intel Xeon).", "r²SCAN single point (16 atoms, 350 k-points, spin-polarised): 47 s on 16 vCPUs (Intel Xeon).", "Together these used 46 vCPU-minutes."]}}